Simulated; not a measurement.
{"formula": "CaCoN", "space_group": "P4_2/mmc", "property": "electric field gradients and quadrupole couplings", "method": {"name": "r²SCAN", "program": "dft", "known_error": "In our tests on 74 crystals, none a known magnet or with a U, 83 quadrupole couplings lay typically 10% from the measured ones, but small ones can be far off, and in four salts with nearly degenerate d orbitals Fe's Mössbauer splittings were mostly 1.6 to 3 times too large."}, "notes": ["The gradients are for atoms at rest. Vzz is the tensor's principal value of largest size. A coupling is the size of eQVzz/h, for the isotope's tabulated quadrupole moment Q (Stone, IAEA, INDC(NDS)-0833, 2021).", "The gradients are those of the magnetic state, whose order, uneven filling of the orbitals or slight distortion can give a site a gradient or an asymmetry that the structure's symmetry forbids. Where it makes a site's atoms differ, the largest is given. An NQR line leaves out the hyperfine field of that order, which would split it.", "The remaining notes are on the crystal's structure and ground state.", "r²SCAN can choose the wrong magnetic order, or give one to a crystal that really has none."], "caution": "The crystal's structure or ground state is in some doubt; see the notes after the results.", "values": {"sites": {"Ca": {"Vzz_1e21_V_per_m2": -2.57, "asymmetry": 0.0, "isotope": "43Ca", "quadrupole_coupling_size_MHz": 2.54, "highest_NQR_line_MHz": 0.544}, "Co": {"Vzz_1e21_V_per_m2": 1.08, "asymmetry": 0.5, "Vzz_axis": "at right angles to c (towards a neighbouring N)", "isotope": "59Co", "quadrupole_coupling_size_MHz": 11.0, "highest_NQR_line_MHz": 2.3}, "N": {"Vzz_1e21_V_per_m2": -2.24, "asymmetry": 0.31, "isotope": "14N", "quadrupole_coupling_size_MHz": 1.11, "highest_NQR_line_MHz": 0.916}}}, "structure": {"cell": {"a": 3.553, "c": 7.074}, "sites": [["Ca", "2e", 0, 0, 0.25], ["Co", "2b", 0.5, 0.5, 0], ["N", "2c", 0, 0.5, 0]], "relaxed_in": "r²SCAN", "starting_structure": "a calculated one, made by putting other elements into a structure from the Materials Project or the Crystallography Open Database and relaxing it with the learned potential PET-OMat"}, "ground_state": {"method": "r²SCAN", "program": "dft", "energy_above_hull_meV_per_atom": 0, "magnetic_order": "antiferromagnetic"}, "notes_on_the_results": {"notes": ["By Löwdin's projections, Co's d orbitals hold 7.68 electrons, and dxy + dx²−y² − (dxz + dyz)/2 − dz² is +1.02, with z along the axis of Vzz. These counts move charge from anions to cations, so they compare only between sites with like neighbours, and to about 0.03 electron. A positive imbalance makes Vzz more positive, but uneven p orbitals, which aren't counted, often outweigh it.", "The remaining notes are on the crystal's structure and ground state.", "Calculated moments can open a gap as narrow as this crystal's in one that is really a metal, as r²SCAN's do in TaSe₂, though a real gap may also be wider."]}, "run_times": {"this_property": ["r²SCAN single point with electric field gradients (12 atoms, 216 k-points, spin-polarised): 21 s on 4 vCPUs (AMD EPYC).", "r²SCAN single point (12 atoms, 216 k-points, spin-polarised): 27 s on 4 vCPUs (AMD EPYC).", "Together these used 3.2 vCPU-minutes."]}}